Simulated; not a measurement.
{"material": "amorphous La₂Si₂O₇", "defect": "interstitial Pt", "method": "These results are calculated by density functional theory, in the hybrid HSE06 unless a key names another functional. The film is modelled by 6 periodic cells, with no surface, which were chosen from 8 for a low energy, a wide gap and few dangling bonds. First the learned potential PET-MAD-S 1.6 quenched them from the melt at about 70 K/ps, with springs to keep hot anions from pairing. r²SCAN then aged each by keeping whichever of over 100 local disturbances lowered it, and r²SCAN+rVV10 relaxed it to zero stress. Plain r²SCAN then relaxed its atoms once more. Each site is a random hollow of a cell. The film only relaxes about the defect, and isn't melted or annealed with it, so an impurity that was there during growth may be bonded otherwise. The search can move the defect by a bond or more, and to another place at each charge. Our plane-wave PAW DFT code relaxed each charge at fixed volume and spin, first in r²SCAN (500 eV) from distorted starts and from the neighbouring charges' structures, and then in HSE06 (450 eV) from the best of those, at Γ. Spin–orbit coupling and zero-point motion are left out. Charged cells have Kumagai and Oba's correction, and vertical levels that of Gake et al., both in our own code, with the film's dielectric constants from perturbation theory in r²SCAN, at Γ in one to three of its cells.", "known_error": "In our tests, mostly on vacancies, H and main-group guests in oxides and nitrides, a site's thermodynamic level in HSE06 moved by 0.05 eV in VASP at the same structures (root mean square), by 0.2 in a cell four times as large, and by 0.2 with 60% more starts, which moved a mean of six sites by 0.1. Most hardly moved, and a few by 1 eV or more. Those starts moved HSE06's vertical levels by 0.4 eV, and formation energies in both HSE06 and r²SCAN by 0.2, apart from two sites in Si₃N₄. Where we compared them, HSE06's gaps of such cells lay from about 1.5 eV under measured ones (SiO₂ and AlN) to about 1 over (Nb₂O₅), so whether a level near an edge is in a real film's gap isn't settled.", "check_against_measurements": "In HSE06, eleven vertical levels in amorphous oxides were 0.9 eV from measured absorption, photoemission and detrapping energies (root mean square), which misses our bar of 0.6, though an absorption also has the attraction that these leave out. The error in a change was 1.2 eV, against 2.1 for predicting none. HSE06's thermodynamic levels in two silicate glasses failed against redox potentials in melts: under 80% of pairs were in order, and changes were worse than predicting none. A melt compensates each charge and these cells don't, and the errors follow the defect's charge, by about 1 eV for each unit.", "definitions": "A level is the Fermi level at which two relaxed charges are equal in energy, whatever barrier lies between them. A vertical level keeps the atoms of its first charge, and has no attraction between electron and hole. Each method's edges are its own highest filled and lowest empty levels of the same cell with nothing added. They can be tail states, and they and the film's own traps can lie on the miscoordinated atoms that a fast quench leaves. U is the level at which a charge gains an electron less that at which it loses one. It is given only at sites where every carrier is on or beside the defect, and the spin on the Pt changes in both steps with no bond between anions made or broken, so its mean needn't be the difference of the mean levels. A carrier counts as spread if under about half of it lies in a sphere of 15 atoms' volume. So small a cell can't hold a shallow, hydrogen-like state. A state with no unpaired electron is spin-restricted. Each method has its own state of each charge, which is the lowest that it found, except that one with a spread carrier has to be 0.7 eV lower to count, and one with a carrier trapped elsewhere 0.5 eV. Charges that weren't tried can be lower, as the film itself can trap further carriers. A bond is any contact within 0.45 Å of the covalent radii's sum that no third atom bridges at over 80°. Formation energies have the Fermi level at the method's own valence edge, and exchange atoms with fcc Pt. They leave out what the glass itself gained, where undoing the defect shows a gain. If the Pt held all the change, its formal valence would be the charge. An atom's spin or share is that in its Voronoi cell.", "charges_tried": ["+4", "+3", "+2", "+1", "0", "−1"], "site": "3 of 6", "place_angstrom": [0.54, 9.72, 0.6], "the_host_cells_atoms_by_number_of_bonds_in_r2scan": {"La": {"6": 5, "7": 5, "8": 8, "9": 2}, "O": {"2": 6, "3": 41, "4": 23}, "Si": {"4": 20}}, "structure_before_relaxing_made_from_the_r2scan_host": {"lattice_angstrom": [[11.81, 0.289, 0.08], [0.31, 12.136, 0.123], [0.08, 0.119, 11.095]], "positions_angstrom": {"La1": [2.9, 0.61, 9.01], "La2": [9.07, 11.28, 7.89], "La3": [2.31, 6.81, 6.13], "La4": [4.66, 9.2, 4.37], "La5": [11.25, 7.56, 8.66], "La6": [0.6, 5.82, 1.47], "La7": [6.81, 10.69, 10.8], "La8": [9.57, 10.45, 2.65], "La9": [7.9, 5.48, 3.85], "La10": [0.97, 10.53, 6.26], "La11": [8.56, 6.99, 11.6], "La12": [9.14, 1.71, 4.58], "La13": [5.06, 5.18, 8.79], "La14": [9.19, 1.2, 11.03], "La15": [0.87, 11.96, 1.95], "La16": [0.75, 3.51, 7.18], "La17": [2.43, 9.13, 9.3], "La18": [5.68, 0.38, 2.59], "La19": [8.43, 3.97, 7.58], "La20": [3.41, 3.12, 1.04], "O21": [3.61, 7.03, 4.22], "O22": [7.1, 0.71, 9.63], "O23": [8.94, 7.86, 9.38], "O24": [3.94, 8.6, 0.26], "O25": [1.64, 11.87, 4.22], "O26": [6.65, 7.6, 4.76], "O27": [5.0, 1.09, 6.69], "O28": [6.82, 0.6, 4.6], "O29": [8.92, 9.14, 4.76], "O30": [3.34, 6.92, 8.65], "O31": [2.51, 10.79, 0.04], "O32": [4.67, 9.29, 6.69], "O33": [6.91, 8.97, 8.21], "O34": [2.03, 9.01, 4.79], "O35": [6.86, 9.89, 3.4], "O36": [3.17, 5.23, 2.19], "O37": [11.98, 10.16, 3.12], "O38": [2.94, 4.69, 10.07], "O39": [4.77, 1.83, 10.42], "O40": [10.56, 5.8, 10.9], "O41": [9.24, 3.58, 9.91], "O42": [4.37, 11.6, 4.32], "O43": [10.91, 11.25, 0.69], "O44": [5.34, 5.19, 3.84], "O45": [10.7, 5.78, 3.21], "O46": [1.29, 7.5, 2.7], "O47": [10.44, 9.49, 6.88], "O48": [10.03, 0.85, 8.82], "O49": [5.5, 2.84, 2.14], "O50": [9.65, 4.89, 5.37], "O51": [5.05, 7.22, 2.17], "O52": [1.03, 3.55, 1.19], "O53": [6.73, 11.1, 6.85], "O54": [10.39, 2.67, 6.82], "O55": [5.1, 10.7, 8.98], "O56": [7.32, 4.92, 1.54], "O57": [7.09, 2.51, 0.25], "O58": [8.72, 7.52, 6.82], "O59": [2.34, 10.97, 8.01], "O60": [1.3, 5.56, 8.09], "O61": [6.45, 3.23, 8.85], "O62": [10.83, 12.27, 6.54], "O63": [1.3, 6.91, 10.31], "O64": [0.58, 4.98, 5.29], "O65": [9.18, 10.7, 10.1], "O66": [11.88, 3.7, 9.9], "O67": [11.14, 1.9, 0.81], "O68": [4.91, 10.83, 1.3], "O69": [2.7, 1.45, 5.34], "O70": [0.65, 1.19, 7.76], "O71": [4.4, 5.44, 6.44], "O72": [7.17, 6.17, 8.38], "O73": [11.66, 9.65, 9.78], "O74": [9.96, 8.83, 0.77], "O75": [7.87, 11.76, 1.43], "O76": [10.86, 7.32, 5.41], "O77": [6.65, 8.42, 11.42], "O78": [1.23, 8.38, 7.42], "O79": [2.95, 1.18, 2.58], "O80": [3.14, 2.72, 7.54], "O81": [4.57, 3.16, 5.2], "O82": [2.78, 9.71, 2.43], "O83": [7.78, 1.22, 6.79], "O84": [5.24, 6.3, 10.8], "O85": [10.06, 0.36, 3.17], "O86": [8.05, 2.83, 2.81], "O87": [6.83, 4.41, 5.77], "O88": [8.32, 7.65, 2.77], "O89": [1.84, 1.67, 10.84], "O90": [10.46, 5.19, 8.32], "Si91": [5.71, 10.0, 7.66], "Si92": [2.77, 0.45, 4.03], "Si93": [7.58, 8.55, 3.9], "Si94": [3.86, 2.16, 6.22], "Si95": [6.98, 3.34, 1.68], "Si96": [10.54, 10.11, 10.84], "Si97": [2.23, 5.96, 9.38], "Si98": [3.55, 10.04, 1.01], "Si99": [6.31, 2.08, 9.98], "Si100": [10.89, 1.29, 7.54], "Si101": [7.85, 7.6, 8.21], "Si102": [5.18, 7.51, 0.56], "Si103": [0.5, 2.51, 0.08], "Si104": [10.47, 4.58, 9.84], "Si105": [1.49, 8.96, 3.25], "Si106": [4.2, 6.11, 3.05], "Si107": [10.94, 5.74, 4.8], "Si108": [9.76, 8.39, 5.94], "Si109": [5.27, 4.61, 5.38], "Si110": [6.45, 0.54, 6.17], "Pt111": [0.54, 9.72, 0.6]}}, "gap_in_hse06_ev": 5.94, "gap_in_r2scan_ev": 4.68, "levels": [{"charges": "+4/+3", "above_valence_edge_in_hse06_ev": 1.59, "below_conduction_edge_in_hse06_ev": 4.35, "above_valence_edge_in_r2scan_ev": 0.79}, {"charges": "+3/+2", "above_valence_edge_in_hse06_ev": 0.78, "below_conduction_edge_in_hse06_ev": 5.16, "above_valence_edge_in_r2scan_ev": 0.18}, {"charges": "+2/+1", "above_valence_edge_in_hse06_ev": 2.97, "below_conduction_edge_in_hse06_ev": 2.97, "above_valence_edge_in_r2scan_ev": 2.21}, {"charges": "+1/0", "above_valence_edge_in_hse06_ev": 2.34, "below_conduction_edge_in_hse06_ev": 3.6, "above_valence_edge_in_r2scan_ev": 1.57}, {"charges": "0/−1", "above_valence_edge_in_hse06_ev": 5.02, "below_conduction_edge_in_hse06_ev": 0.92, "above_valence_edge_in_r2scan_ev": 4.11}, {"charges": "+4/+2", "above_valence_edge_in_hse06_ev": 1.18, "below_conduction_edge_in_hse06_ev": 4.76, "above_valence_edge_in_r2scan_ev": 0.49}, {"charges": "+2/0", "above_valence_edge_in_hse06_ev": 2.65, "below_conduction_edge_in_hse06_ev": 3.29, "above_valence_edge_in_r2scan_ev": 1.89}], "vertical_levels": [{"from_charge": "+4", "to_charge": "+3", "above_valence_edge_in_hse06_ev": 3.9, "below_conduction_edge_in_hse06_ev": 2.04}, {"from_charge": "+3", "to_charge": "+2", "above_valence_edge_in_hse06_ev": 2.05, "below_conduction_edge_in_hse06_ev": 3.89}, {"from_charge": "+2", "to_charge": "+3", "above_valence_edge_in_hse06_ev": -0.46, "below_conduction_edge_in_hse06_ev": 6.39, "notes_on_hse06": ["Here it lies within the valence band."]}, {"from_charge": "+2", "to_charge": "+1", "above_valence_edge_in_hse06_ev": 5.0, "below_conduction_edge_in_hse06_ev": 0.93}, {"from_charge": "+1", "to_charge": "+2", "above_valence_edge_in_hse06_ev": 0.64, "below_conduction_edge_in_hse06_ev": 5.3}, {"from_charge": "+1", "to_charge": "0", "above_valence_edge_in_hse06_ev": 4.29, "below_conduction_edge_in_hse06_ev": 1.65}, {"from_charge": "0", "to_charge": "+1", "above_valence_edge_in_hse06_ev": 0.8, "below_conduction_edge_in_hse06_ev": 5.14}, {"from_charge": "−1", "to_charge": "0", "above_valence_edge_in_hse06_ev": 1.91, "below_conduction_edge_in_hse06_ev": 4.03}], "u_by_charge_in_hse06_ev": {"+3": -0.81, "+2": 2.19, "+1": -0.63, "0": 2.68}, "states_in_hse06": [{"charge": "+4", "unpaired_electrons": 0, "carriers": "on or beside the defect", "lowest_of_the_charges_tried_at_fermi_levels": "below 1.18 eV", "formation_energy_in_r2scan_ev": -2.24, "correction_included_in_hse06_ev": 2.69, "bonds_of_the_added_Pt": "O at 1.97, O at 1.98, O at 2.02, O at 2.04, O at 2.07, O at 2.08 Å", "other_minima": [{"uncorrected_energy_over_this_in_hse06_ev": 1.36, "unpaired_electrons": 0}], "unpaired_electrons_tried_in_either_method": [0, 2, 4], "starts": {"HSE06": 2, "r²SCAN": 24}, "largest_force_ev_per_angstrom": 0.012, "relaxed_positions_of_atoms_that_moved_over_0.15_angstrom": {"La1": [4.03, 0.61, 8.99], "La2": [9.16, 10.62, 8.09], "La3": [2.14, 6.65, 6.03], "La5": [11.36, 7.53, 8.87], "La6": [0.6, 6.07, 1.41], "La7": [6.82, 10.69, 11.3], "La8": [9.46, 10.98, 3.14], "La10": [0.92, 10.42, 6.41], "La11": [8.6, 6.99, 11.42], "La12": [9.15, 2.15, 4.66], "La15": [0.77, 12.21, 2.35], "La16": [0.91, 3.19, 7.21], "La17": [3.14, 8.77, 9.08], "La18": [5.6, 0.66, 2.77], "La20": [3.28, 3.21, 1.2], "O22": [6.63, 0.72, 9.9], "O23": [9.0, 7.91, 9.12], "O24": [3.93, 8.98, 0.38], "O25": [1.67, 11.92, 4.56], "O26": [6.6, 7.7, 4.47], "O27": [5.14, 0.95, 6.67], "O28": [7.07, 0.43, 4.6], "O29": [8.98, 8.96, 4.66], "O30": [3.25, 6.59, 8.25], "O31": [2.05, 10.95, 0.31], "O32": [4.72, 9.49, 6.75], "O33": [7.07, 8.83, 7.84], "O35": [7.05, 9.9, 3.07], "O36": [2.95, 5.27, 2.29], "O37": [11.9, 10.4, 3.55], "O39": [4.71, 2.3, 10.56], "O40": [10.67, 5.69, 10.9], "O41": [9.37, 3.39, 9.98], "O43": [10.73, 11.02, 1.14], "O45": [11.1, 5.47, 3.12], "O46": [1.14, 7.8, 2.61], "O47": [10.51, 9.1, 6.83], "O48": [9.51, 0.64, 8.74], "O49": [5.43, 2.98, 2.1], "O50": [9.68, 4.56, 5.11], "O51": [4.86, 7.11, 1.97], "O52": [1.0, 2.64, 0.99], "O53": [7.01, 11.17, 6.97], "O54": [10.49, 2.47, 6.88], "O55": [5.44, 10.53, 9.06], "O56": [7.23, 5.08, 1.43], "O57": [7.19, 2.59, 0.37], "O58": [8.68, 7.18, 6.58], "O59": [2.52, 11.02, 8.53], "O60": [1.14, 5.35, 8.12], "O61": [6.54, 3.29, 8.98], "O62": [10.56, 11.95, 6.55], "O63": [1.52, 6.96, 10.19], "O64": [0.58, 4.65, 5.42], "O65": [9.13, 10.54, 10.44], "O66": [11.94, 3.59, 9.71], "O67": [11.47, 1.06, -0.15], "O68": [4.63, 11.31, 1.21], "O69": [2.76, 1.54, 5.53], "O70": [0.26, 0.54, 7.96], "O71": [4.23, 5.23, 6.31], "O73": [11.71, 10.49, 9.72], "O74": [10.63, 8.41, 0.12], "O75": [7.86, 12.04, 1.63], "O76": [10.88, 7.02, 5.24], "O78": [1.38, 8.38, 7.54], "O79": [2.87, 1.28, 2.81], "O80": [3.51, 2.7, 7.64], "O81": [4.86, 2.99, 5.13], "O82": [2.7, 9.97, 2.58], "O83": [7.77, 1.63, 6.69], "O84": [4.73, 6.93, 10.31], "O85": [10.18, 0.88, 3.11], "O86": [7.87, 3.15, 2.98], "O87": [6.81, 4.6, 5.78], "O88": [8.43, 7.57, 2.57], "O89": [1.93, 1.39, 9.85], "Si91": [5.96, 10.0, 7.62], "Si92": [2.78, 0.5, 4.24], "Si93": [7.67, 8.53, 3.64], "Si94": [4.08, 2.14, 6.25], "Si95": [6.91, 3.52, 1.72], "Si96": [10.66, 10.12, 10.99], "Si97": [2.21, 5.8, 9.27], "Si98": [3.34, 10.34, 1.11], "Si99": [6.29, 2.28, 10.21], "Si100": [10.5, 0.99, 7.54], "Si101": [7.92, 7.44, 8.01], "Si102": [5.03, 7.68, 0.47], "Si103": [0.64, 2.08, -0.44], "Si105": [1.39, 9.16, 3.38], "Si107": [11.04, 5.42, 4.72], "Si108": [9.8, 8.08, 5.8], "Si110": [6.69, 0.58, 6.17], "Pt111": [1.11, 11.69, -1.34]}}, {"charge": "+3", "unpaired_electrons": 1, "carriers": "on or beside the defect", "formation_energy_in_r2scan_ev": -1.45, "correction_included_in_hse06_ev": 1.86, "bonds_of_the_added_Pt": "O at 1.87, O at 2.00, O at 2.02, O at 2.02 Å", "atoms_with_most_spin": [{"atom": "Pt111", "spin": 0.52}, {"atom": "O59", "spin": 0.33, "from_the_added_atom_angstrom": 1.9, "bonds": "Pt at 1.87, La at 2.41, La at 2.56, La at 2.77 Å"}, {"atom": "O43", "spin": 0.11, "from_the_added_atom_angstrom": 2.0, "bonds": "Si at 1.70, Pt at 2.00, La at 2.72, La at 2.79, La at 2.95 Å"}], "other_minima": [{"uncorrected_energy_over_this_in_hse06_ev": 0.25, "unpaired_electrons": 1}], "unpaired_electrons_tried_in_either_method": [1, 3], "starts": {"HSE06": 3, "r²SCAN": 27}, "largest_force_ev_per_angstrom": 0.014, "relaxed_positions_of_atoms_that_moved_over_0.15_angstrom": {"La1": [3.06, 0.75, 9.08], "La2": [9.14, 11.17, 8.0], "La3": [2.23, 6.61, 5.94], "La7": [6.69, 10.87, 10.98], "La8": [9.48, 10.54, 2.8], "La9": [7.96, 5.37, 3.74], "La10": [0.88, 10.3, 6.34], "La11": [8.43, 6.98, 11.5], "La12": [9.13, 1.84, 4.68], "La15": [0.77, 12.12, 2.39], "La16": [0.84, 3.31, 7.1], "La17": [3.27, 8.67, 9.0], "La18": [5.71, 0.49, 2.76], "O23": [9.06, 8.03, 9.33], "O24": [3.86, 8.97, 0.34], "O25": [1.67, 11.8, 4.59], "O26": [6.49, 7.69, 4.74], "O28": [6.94, 0.62, 4.69], "O29": [8.96, 8.92, 4.65], "O30": [3.25, 6.56, 8.23], "O31": [2.42, 11.24, 0.26], "O32": [4.63, 9.36, 6.85], "O37": [11.88, 10.24, 3.34], "O38": [3.08, 4.65, 10.02], "O43": [11.17, 10.99, 0.62], "O46": [1.2, 7.64, 2.53], "O47": [10.46, 9.35, 6.78], "O48": [10.13, 0.71, 8.93], "O50": [9.7, 4.57, 5.26], "O51": [4.95, 7.08, 1.9], "O54": [10.47, 2.55, 6.94], "O56": [7.21, 4.93, 1.42], "O59": [2.03, 10.73, 8.82], "O60": [1.17, 5.34, 8.07], "O62": [10.86, 12.13, 6.65], "O63": [1.44, 6.86, 10.16], "O64": [0.6, 4.8, 5.23], "O65": [9.0, 10.82, 10.33], "O67": [11.25, 1.76, 0.69], "O68": [4.79, 11.1, 1.44], "O69": [2.76, 1.52, 5.46], "O70": [0.75, 0.98, 7.76], "O72": [7.25, 6.22, 8.65], "O73": [11.26, 9.82, 9.58], "O74": [9.82, 8.78, 0.85], "O75": [7.9, 11.88, 1.57], "O76": [10.81, 7.07, 5.51], "O78": [1.4, 8.28, 7.44], "O79": [2.68, 1.16, 2.75], "O80": [3.29, 2.77, 7.58], "O81": [4.75, 3.09, 5.17], "O82": [2.64, 9.91, 2.52], "O84": [4.78, 7.03, 10.24], "O88": [8.13, 7.48, 2.69], "O89": [1.95, 1.89, 10.66], "Si92": [2.76, 0.44, 4.22], "Si96": [10.27, 10.01, 10.88], "Si97": [2.22, 5.76, 9.26], "Si98": [3.43, 10.32, 1.16], "Si100": [10.96, 1.15, 7.62], "Si102": [5.04, 7.76, 0.44], "Si107": [10.94, 5.54, 4.78], "Si108": [9.73, 8.22, 5.9], "Pt111": [0.86, 10.48, -0.76]}}, {"charge": "+2", "unpaired_electrons": 0, "carriers": "on or beside the defect", "lowest_of_the_charges_tried_at_fermi_levels": "above 1.18 eV and below 2.65 eV", "formation_energy_in_r2scan_ev": -1.27, "correction_included_in_hse06_ev": 1.0, "bonds_of_the_added_Pt": "O at 2.00, O at 2.03, O at 2.03, O at 2.12 Å", "unpaired_electrons_tried_in_either_method": [0, 2], "starts": {"HSE06": 3, "r²SCAN": 19}, "largest_force_ev_per_angstrom": 0.01, "relaxed_positions_of_atoms_that_moved_over_0.15_angstrom": {"La2": [9.17, 11.16, 8.0], "La3": [2.23, 6.66, 5.96], "La7": [6.7, 10.88, 10.97], "La10": [0.96, 10.35, 6.44], "La15": [0.77, 12.09, 2.31], "La16": [0.8, 3.37, 7.11], "La17": [3.22, 8.74, 9.07], "La18": [5.71, 0.5, 2.75], "O23": [9.04, 7.97, 9.3], "O24": [3.91, 8.93, 0.37], "O25": [1.65, 11.81, 4.53], "O29": [8.97, 8.99, 4.66], "O30": [3.27, 6.6, 8.26], "O31": [2.51, 11.21, 0.19], "O37": [11.89, 10.22, 3.3], "O43": [11.14, 11.07, 0.62], "O47": [10.48, 9.36, 6.8], "O50": [9.69, 4.64, 5.24], "O51": [5.01, 7.1, 1.96], "O59": [2.16, 10.74, 8.63], "O60": [1.18, 5.39, 8.09], "O62": [10.88, 12.14, 6.67], "O63": [1.46, 6.9, 10.18], "O64": [0.6, 4.83, 5.22], "O65": [8.99, 10.81, 10.34], "O68": [4.82, 11.07, 1.46], "O72": [7.26, 6.17, 8.52], "O73": [11.25, 9.92, 9.49], "O75": [7.9, 11.89, 1.57], "O76": [10.86, 7.13, 5.43], "O78": [1.37, 8.27, 7.44], "O79": [2.71, 1.17, 2.73], "O81": [4.7, 3.08, 5.17], "O82": [2.64, 9.9, 2.49], "O84": [4.87, 6.95, 10.31], "O88": [8.22, 7.55, 2.69], "O89": [1.91, 1.86, 10.73], "Si92": [2.74, 0.43, 4.19], "Si96": [10.33, 10.07, 10.85], "Si97": [2.23, 5.8, 9.27], "Si98": [3.46, 10.3, 1.15], "Si102": [5.1, 7.73, 0.47], "Si107": [10.95, 5.58, 4.74], "Pt111": [0.91, 10.53, -0.85]}}, {"charge": "+1", "unpaired_electrons": 1, "carriers": "on or beside the defect", "formation_energy_in_r2scan_ev": 0.94, "correction_included_in_hse06_ev": 0.4, "bonds_of_the_added_Pt": "O at 2.03, O at 2.05, O at 2.29 Å", "atoms_with_most_spin": [{"atom": "Pt111", "spin": 0.68}, {"atom": "O59", "spin": 0.2, "from_the_added_atom_angstrom": 2.3, "bonds": "Pt at 2.29, La at 2.30, La at 2.36, La at 2.37 Å"}], "unpaired_electrons_tried_in_either_method": [1, 3], "starts": {"HSE06": 3, "r²SCAN": 15}, "largest_force_ev_per_angstrom": 0.025, "relaxed_positions_of_atoms_that_moved_over_0.15_angstrom": {"La1": [2.79, 0.79, 9.04], "La2": [9.16, 11.16, 7.94], "La3": [2.27, 6.68, 6.0], "La5": [11.39, 7.6, 8.72], "La7": [6.64, 10.87, 10.93], "La8": [9.4, 10.55, 2.75], "La15": [0.65, 12.02, 2.21], "La17": [3.25, 9.0, 8.89], "La18": [5.58, 0.47, 2.72], "O29": [8.99, 8.97, 4.72], "O30": [3.38, 6.74, 8.47], "O31": [2.84, 11.0, -0.16], "O33": [7.1, 8.87, 7.93], "O37": [11.82, 10.18, 3.29], "O43": [10.7, 11.27, 0.77], "O47": [10.52, 9.36, 6.82], "O50": [9.74, 4.72, 5.29], "O55": [5.29, 10.5, 8.92], "O58": [8.87, 7.31, 6.75], "O59": [2.26, 10.94, 8.18], "O62": [10.93, 12.18, 6.69], "O64": [0.64, 4.85, 5.22], "O65": [8.88, 10.74, 10.21], "O68": [4.83, 10.78, 1.55], "O70": [0.63, 1.24, 7.92], "O73": [11.21, 9.91, 9.63], "O75": [7.77, 11.9, 1.55], "O76": [10.99, 7.19, 5.36], "O78": [1.41, 8.33, 7.39], "O82": [2.44, 9.87, 2.24], "O84": [5.24, 6.51, 10.64], "Si91": [5.92, 9.93, 7.54], "Si96": [10.23, 10.17, 10.91], "Si101": [7.99, 7.51, 8.12], "Si107": [11.0, 5.62, 4.73], "Si108": [9.87, 8.24, 5.88], "Pt111": [1.06, 10.37, -0.97]}}, {"charge": "0", "unpaired_electrons": 0, "carriers": "on or beside the defect", "lowest_of_the_charges_tried_at_fermi_levels": "above 2.65 eV and below 5.02 eV", "formation_energy_in_r2scan_ev": 2.51, "bonds_of_the_added_Pt": "O at 2.02, O at 2.03, La at 2.84, La at 3.21 Å", "unpaired_electrons_tried_in_either_method": [0, 2], "starts": {"HSE06": 2, "r²SCAN": 24}, "largest_force_ev_per_angstrom": 0.022, "relaxed_positions_of_atoms_that_moved_over_0.15_angstrom": {"La1": [2.76, 0.66, 9.05], "La3": [2.04, 6.77, 5.8], "La5": [11.45, 7.63, 8.74], "La7": [6.69, 10.78, 10.92], "La8": [9.41, 10.57, 2.78], "La15": [0.71, 11.92, 1.97], "La17": [3.23, 9.14, 8.77], "O23": [9.11, 7.83, 9.35], "O29": [9.05, 8.93, 4.73], "O30": [3.45, 6.85, 8.75], "O31": [2.9, 10.94, -0.03], "O32": [4.88, 9.25, 6.65], "O33": [7.22, 8.94, 7.99], "O35": [7.01, 9.8, 3.45], "O43": [10.57, 11.32, 0.79], "O46": [1.12, 7.37, 3.07], "O50": [9.61, 4.73, 5.35], "O53": [6.91, 11.12, 6.77], "O55": [5.36, 10.52, 8.9], "O58": [8.87, 7.3, 6.79], "O59": [2.68, 11.1, 7.7], "O63": [1.29, 6.74, 10.35], "O64": [0.54, 4.74, 5.27], "O65": [8.91, 10.71, 10.15], "O68": [4.91, 10.59, 1.59], "O70": [0.62, 1.18, 7.91], "O71": [4.2, 5.45, 6.38], "O73": [11.29, 9.83, 9.78], "O74": [9.75, 8.88, 0.88], "O75": [7.75, 11.87, 1.51], "O76": [11.0, 7.14, 5.45], "O78": [1.42, 8.41, 7.37], "O82": [2.61, 9.54, 2.28], "O87": [6.7, 4.49, 5.88], "O88": [8.27, 7.46, 2.77], "Si91": [6.0, 9.95, 7.54], "Si93": [7.65, 8.41, 3.92], "Si96": [10.22, 10.16, 10.95], "Si101": [8.05, 7.53, 8.18], "Si107": [10.92, 5.56, 4.8], "Si108": [9.88, 8.23, 5.93], "Pt111": [1.13, 10.19, -0.7]}}, {"charge": "−1", "unpaired_electrons": 1, "carriers": "on or beside the defect", "lowest_of_the_charges_tried_at_fermi_levels": "above 5.02 eV", "formation_energy_in_r2scan_ev": 6.62, "correction_included_in_hse06_ev": -0.16, "bonds_of_the_added_Pt": "O at 2.26, Si at 2.40, La at 2.91, La at 3.07 Å", "atoms_with_most_spin": [{"atom": "Pt111", "spin": 0.48}, {"atom": "O31", "spin": 0.24, "from_the_added_atom_angstrom": 2.5, "bonds": "Si at 1.73, La at 2.41, La at 2.62, La at 2.63 Å"}], "other_minima": [{"uncorrected_energy_over_this_in_hse06_ev": 0.34, "unpaired_electrons": 1}], "unpaired_electrons_tried_in_either_method": [1], "starts": {"HSE06": 2, "r²SCAN": 24}, "largest_force_ev_per_angstrom": 0.016, "relaxed_positions_of_atoms_that_moved_over_0.15_angstrom": {"La1": [2.68, 0.78, 9.03], "La2": [9.08, 11.13, 7.88], "La4": [4.53, 9.29, 4.02], "La5": [11.42, 7.68, 8.75], "La7": [6.4, 10.92, 10.87], "La8": [9.24, 10.4, 2.69], "La9": [8.16, 5.31, 3.77], "La11": [8.35, 7.04, 11.5], "La12": [9.0, 1.68, 4.64], "La13": [5.18, 5.28, 8.81], "La14": [9.03, 1.23, 11.02], "La15": [0.53, 11.9, 2.15], "La17": [3.27, 9.23, 8.88], "La18": [5.47, 0.5, 2.66], "O22": [6.93, 0.78, 9.65], "O26": [7.08, 7.09, 4.94], "O29": [9.08, 8.89, 4.77], "O31": [3.71, 11.03, -0.51], "O32": [4.82, 9.11, 6.44], "O33": [7.37, 8.79, 7.45], "O35": [6.89, 9.57, 3.69], "O37": [11.8, 10.1, 3.21], "O38": [3.07, 4.76, 10.11], "O39": [4.67, 2.01, 10.39], "O42": [4.26, 11.63, 4.42], "O43": [10.5, 11.3, 0.8], "O45": [10.8, 5.66, 3.21], "O47": [10.6, 9.42, 6.83], "O50": [9.91, 4.82, 5.42], "O52": [0.96, 3.54, 1.34], "O53": [6.76, 11.06, 6.69], "O55": [5.56, 10.02, 8.79], "O58": [9.28, 7.2, 6.86], "O59": [2.61, 11.11, 7.78], "O64": [0.8, 4.89, 5.24], "O65": [8.84, 10.73, 10.13], "O66": [11.87, 3.75, 10.07], "O67": [10.99, 1.92, 0.91], "O68": [4.72, 10.65, 1.71], "O70": [0.54, 1.24, 7.91], "O71": [4.65, 5.46, 6.46], "O72": [7.36, 6.12, 8.26], "O73": [11.35, 9.86, 9.83], "O74": [9.71, 8.86, 0.8], "O75": [7.61, 11.81, 1.54], "O76": [11.22, 7.28, 5.31], "O77": [6.66, 8.72, 11.6], "O78": [1.44, 8.42, 7.47], "O82": [2.57, 9.69, 2.39], "O84": [5.63, 6.57, 10.72], "O85": [9.88, 0.25, 3.32], "O87": [6.99, 4.22, 5.66], "O88": [8.32, 7.5, 2.73], "O89": [1.74, 1.67, 10.99], "Si91": [6.02, 9.7, 7.29], "Si93": [7.69, 8.22, 4.04], "Si96": [10.17, 10.17, 10.9], "Si98": [3.36, 10.08, 0.89], "Si101": [8.16, 7.48, 8.01], "Si102": [5.25, 7.67, 0.6], "Si103": [0.4, 2.5, 0.25], "Si105": [1.33, 8.93, 3.24], "Si107": [11.15, 5.67, 4.77], "Si108": [10.06, 8.24, 5.89], "Si109": [5.43, 4.58, 5.36], "Pt111": [1.3, 10.28, -0.33]}}]}